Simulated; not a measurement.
{"formula": "Mg3CdO4", "space_group": "Pmn2_1", "property": "electronic permittivity and Born charges", "method": {"name": "HSE06 perturbation theory, with the ions held, on the structure from r²SCAN", "program": "dft", "known_error": "In our tests of HSE06 on 19 crystals without moments, the electronic permittivity was typically 2% from the measured one, and at worst 35% too low."}, "notes": ["Those differ slightly, which adds to the error of any difference between the runs, and can by itself fail a check.", "The indices and the reflectance, at normal incidence, hold well below the gap and above the vibrations, and the polarisability is by Clausius and Mossotti's relation. A single permittivity is a mean over directions, and the single index and the reflectance follow from the mean electronic permittivity. The principal indices are listed lowest first, and the birefringence is their spread.", "Tensors have x along a and y in the plane of a and b, and a Born tensor is that of the atom at its site's listed position, with a row for each direction of the field. An element's sites are numbered in the structure's order.", "The structure's stability wasn't tested in HSE06.", "The remaining notes are on the crystal's structure and ground state.", "The gap in r²SCAN is typically 20 to 30% too narrow, by our tests."], "caution": "Some of these results are doubtful; see the notes after them.", "structure": {"cell": {"a": 6.705, "b": 5.798, "c": 5.269}, "sites": [["Mg", "2a", 0, 0.1748, 0], ["Mg", "4b", 0.2488, 0.6642, 0.0006], ["Cd", "2a", 0, 0.8355, 0.5057], ["O", "2a", 0, 0.1978, 0.6256], ["O", "2a", 0, 0.8402, 0.0797], ["O", "4b", 0.2311, 0.3457, 0.127]], "relaxed_in": "r²SCAN", "starting_structure": "a calculated one from the Alexandria database"}, "values": {"electronic_permittivity": 3.11, "refractive_index": 1.76, "principal_refractive_indices": [1.752, 1.755, 1.784], "birefringence": 0.032, "reflectance_below_the_gap": 0.076, "electronic_polarisability_Å3_per_formula_unit": 10.1, "electronic_permittivity_tensor": [[3.08, 0, 0], [0, 3.07, 0], [0, 0, 3.18]], "born_charges_e": [{"site": "Mg1", "mean": 1.83, "tensor": [[1.89, 0, 0], [0, 1.73, 0.08], [0, -0.13, 1.87]]}, {"site": "Mg2", "mean": 1.88, "tensor": [[1.84, -0.07, 0.12], [0.16, 1.91, -0.04], [-0.11, 0.08, 1.89]]}, {"site": "Cd", "mean": 2.11, "tensor": [[2.04, 0, 0], [0, 2.04, 0], [0, 0.02, 2.24]]}, {"site": "O1", "mean": -1.9, "tensor": [[-1.79, 0, 0], [0, -2.03, -0.09], [0, -0.02, -1.89]]}, {"site": "O2", "mean": -1.94, "tensor": [[-1.8, 0, 0], [0, -1.77, 0], [0, -0.01, -2.24]]}, {"site": "O3", "mean": -1.93, "tensor": [[-2.0, 0.16, 0.06], [0.02, -1.89, -0.05], [0.04, -0.01, -1.88]]}]}, "ground_state": {"method": "r²SCAN", "program": "dft", "energy_above_hull_meV_per_atom": 106, "magnetic_order": "none"}, "notes_on_the_results": {"notes": ["The field's k-mesh was a little too coarse. So HSE06's response is corrected by two thirds of the change that r²SCAN shows from that mesh to a converged one, since HSE06's electronic permittivity changed by about that share in our tests. Uncorrected, the mean electronic permittivity is 3.10.", "The remaining notes are on the crystal's structure and ground state.", "Another structure of this formula, one built by analogy with a form of Ca₃CdO₄, in space group Cmmm, lies 29 meV per atom below the crystal."]}, "run_times": {"this_property": ["HSE06 single point (16 atoms, 24 k-points): 25 s on 16 vCPUs (AMD EPYC).", "HSE06 DFPT permittivity and Born charges with their ground state (16 atoms, 24 k-points): 10 min on 16 vCPUs (AMD EPYC).", "r²SCAN DFPT permittivity and Born charges with their ground state (16 atoms, 24 k-points): 42 s on 16 vCPUs (AMD EPYC).", "r²SCAN DFPT permittivity and Born charges with their ground state (16 atoms, 72 k-points, further k-points of its own for the field's response): 16 s on 16 vCPUs (AMD EPYC).", "Together these used 3.1 vCPU-hours."]}}